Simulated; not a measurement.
{"formula": "La4CuAl3O12", "space_group": "Im-3m", "property": "Bader charges", "method": {"name": "r²SCAN, with Bader's analysis of the density", "program": "our DFT code", "known_error": "In our tests on over 100 crystals, our DFT code's and VASP's mean charges of an element differed by 0.01 e in the median, and by about 0.3 e at most, in perchlorates, where our DFT code's match a calculation with all the electrons."}, "notes": ["Sites are numbered by element in the order of the structure's list, and are given only where an element's atoms differ by 0.05 e or more.", "A Bader charge is not an oxidation state: in a salt it's usually smaller, and in an alloy it also counts how the atoms share the space.", "Our own script averages the atoms' charges, and gives any maximum of the density on a bond between two like atoms of a non-metal or metalloid to those atoms.", "The remaining notes are on the crystal's structure and ground state.", "r²SCAN can choose the wrong magnetic order, or give one to a crystal that really has none."], "caution": "The crystal's structure or ground state is in some doubt; see the notes after the results.", "structure": {"cell": {"a": 7.61}, "sites": [["La", "8c", 0.25, 0.25, 0.25], ["Cu", "2a", 0, 0, 0], ["Al", "6b", 0, 0.5, 0.5], ["O", "12d", 0.25, 0, 0.5], ["O", "12e", 0.255, 0, 0]], "relaxed_in": "r²SCAN", "starting_structure": "a calculated one from the Alexandria database"}, "values": {"mean_charges_e": {"La": 2.16, "Cu": 1.51, "Al": 2.59, "O": -1.49}, "charges_of_unlike_sites_e": {"O1": -1.57, "O2": -1.42}, "mean_basin_volumes_Å3": {"La": 16.8, "Cu": 6.8, "Al": 3.0, "O": 11.4}}, "ground_state": {"method": "r²SCAN", "program": "our DFT code", "energy_above_hull_meV_per_atom": 37, "magnetic_order": "antiferromagnetic"}, "notes_on_the_results": {"notes": ["The remaining notes are on the crystal's structure and ground state.", "Without a U, the gap in r²SCAN of a compound with moments on an open d shell can be several times too narrow."]}, "run_times": {"this_property": ["Our DFT code, r²SCAN single point with Bader charges (40 atoms, 108 k-points, spin-polarised): 38 s on 16 vCPUs (AMD EPYC)."]}}